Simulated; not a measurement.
{"formula": "Ni2FeV3(PO4)6", "space_group": "P1", "property": "electric field gradients and quadrupole couplings", "method": {"name": "r²SCAN+U (U = 2.4 eV on Ni, 2.5 eV on Fe and 1 eV on V)", "program": "our DFT code", "known_error": "In our tests on 74 crystals, none a known magnet or with a U, 83 quadrupole couplings lay typically 10% from the measured ones, but small ones can be far off, and in four salts with nearly degenerate d orbitals Fe's Mössbauer splittings were mostly 1.6 to 3 times too large."}, "notes": ["The gradients are for atoms at rest. Vzz is the tensor's principal value of largest size. A coupling is the size of eQVzz/h, for the isotope's tabulated quadrupole moment Q (Stone, IAEA, INDC(NDS)-0833, 2021). A site's number counts its element's sites in the structure's order.", "The gradients are those of the magnetic state, whose order, uneven filling of the orbitals or slight distortion can give a site a gradient or an asymmetry that the structure's symmetry forbids. Where it makes a site's atoms differ, the largest is given. An NQR line leaves out the hyperfine field of that order, which would split it.", "The remaining notes are on the crystal's structure and ground state.", "In our tests on oxides, the gap in r²SCAN with a U missed measured ones by 0.5 eV on average, and was about as often too wide as too narrow.", "r²SCAN+U can choose the wrong magnetic order, or give one to a crystal that really has none.", "With a U, an order of the d orbitals can distort a crystal far more than it really does."], "caution": "Some of these results are doubtful; see the notes after them.", "structure": {"cell": {"a": 8.345, "b": 8.359, "c": 8.379, "alpha": 61.15, "beta": 61.3, "gamma": 61.3}, "sites": [["Ni", "1a", 0, 0, 0], ["Ni", "1a", 0.4999, 0.4993, 0.4985], ["Fe", "1a", 0.1422, 0.1422, 0.1419], ["V", "1a", 0.3568, 0.3562, 0.355], ["V", "1a", 0.644, 0.6434, 0.6413], ["V", "1a", 0.8574, 0.8605, 0.8593], ["P", "1a", 0.0438, 0.7489, 0.4542], ["P", "1a", 0.2503, 0.5436, 0.9539], ["P", "1a", 0.4552, 0.0433, 0.7488], ["P", "1a", 0.544, 0.9555, 0.2502], ["P", "1a", 0.7496, 0.4559, 0.0422], ["P", "1a", 0.9549, 0.2499, 0.5424], ["O", "1a", 0.0076, 0.8101, 0.6126], ["O", "1a", 0.0518, 0.9068, 0.2567], ["O", "1a", 0.0924, 0.7417, 0.9451], ["O", "1a", 0.1159, 0.3222, 0.4947], ["O", "1a", 0.1848, 0.387, 0.9891], ["O", "1a", 0.2438, 0.5857, 0.4344], ["O", "1a", 0.2579, 0.0513, 0.9062], ["O", "1a", 0.3225, 0.4947, 0.115], ["O", "1a", 0.3872, 0.9917, 0.1842], ["O", "1a", 0.4136, 0.5616, 0.7553], ["O", "1a", 0.4384, 0.2426, 0.5853], ["O", "1a", 0.4949, 0.1164, 0.3231], ["O", "1a", 0.5043, 0.8832, 0.6751], ["O", "1a", 0.5604, 0.7563, 0.4135], ["O", "1a", 0.5864, 0.4371, 0.2416], ["O", "1a", 0.6123, 0.0076, 0.8146], ["O", "1a", 0.6759, 0.5046, 0.8821], ["O", "1a", 0.7422, 0.9467, 0.0942], ["O", "1a", 0.7556, 0.4124, 0.5606], ["O", "1a", 0.8124, 0.6141, 0.0084], ["O", "1a", 0.8829, 0.675, 0.5013], ["O", "1a", 0.9071, 0.2582, 0.0509], ["O", "1a", 0.9458, 0.0917, 0.7408], ["O", "1a", 0.9906, 0.1843, 0.3863]], "relaxed_in": "r²SCAN+U (U = 2.4 eV on Ni, 2.5 eV on Fe and 1 eV on V)", "starting_structure": "a calculated one from the Materials Project"}, "values": {"sites": {"Ni1": {"Vzz_1e21_V_per_m2": -0.49, "asymmetry": 0.38, "isotope": "61Ni", "quadrupole_coupling_size_MHz": 1.94, "highest_NQR_line_MHz": 0.991}, "Ni2": {"Vzz_1e21_V_per_m2": 0.46, "asymmetry": 0.21, "isotope": "61Ni", "quadrupole_coupling_size_MHz": 1.8, "highest_NQR_line_MHz": 0.904}, "Fe": {"Vzz_1e21_V_per_m2": 1.28, "asymmetry": 0.23}, "V1": {"Vzz_1e21_V_per_m2": -10.4, "asymmetry": 0.12, "Vzz_axis": "at 60° to its shortest bond (to O)", "isotope": "51V", "quadrupole_coupling_size_MHz": 13.1, "highest_NQR_line_MHz": 2.81}, "V2": {"Vzz_1e21_V_per_m2": -10.2, "asymmetry": 0.29, "Vzz_axis": "at 62° to its shortest bond (to O)", "isotope": "51V", "quadrupole_coupling_size_MHz": 12.9, "highest_NQR_line_MHz": 2.73}, "V3": {"Vzz_1e21_V_per_m2": -7.16, "asymmetry": 0.9, "Vzz_axis": "at 78° to its shortest bond (to O)", "isotope": "51V", "quadrupole_coupling_size_MHz": 9.0, "highest_NQR_line_MHz": 1.76}, "P1": {"Vzz_1e21_V_per_m2": -2.85, "asymmetry": 0.36}, "P2": {"Vzz_1e21_V_per_m2": -2.12, "asymmetry": 0.33}, "P3": {"Vzz_1e21_V_per_m2": -2.24, "asymmetry": 0.26}, "P4": {"Vzz_1e21_V_per_m2": -2.22, "asymmetry": 0.37}, "P5": {"Vzz_1e21_V_per_m2": -2.31, "asymmetry": 0.23}, "P6": {"Vzz_1e21_V_per_m2": -1.99, "asymmetry": 0.35}, "O1": {"Vzz_1e21_V_per_m2": 9.87, "asymmetry": 0.18, "isotope": "17O", "quadrupole_coupling_size_MHz": 6.11, "highest_NQR_line_MHz": 1.82}, "O2": {"Vzz_1e21_V_per_m2": 9.83, "asymmetry": 0.67, "isotope": "17O", "quadrupole_coupling_size_MHz": 6.09, "highest_NQR_line_MHz": 1.7}, "O3": {"Vzz_1e21_V_per_m2": 9.68, "asymmetry": 0.6, "isotope": "17O", "quadrupole_coupling_size_MHz": 5.99, "highest_NQR_line_MHz": 1.69}, "O4": {"Vzz_1e21_V_per_m2": 10.1, "asymmetry": 0.24, "isotope": "17O", "quadrupole_coupling_size_MHz": 6.27, "highest_NQR_line_MHz": 1.86}, "O5": {"Vzz_1e21_V_per_m2": 10.0, "asymmetry": 0.15, "isotope": "17O", "quadrupole_coupling_size_MHz": 6.2, "highest_NQR_line_MHz": 1.85}, "O6": {"Vzz_1e21_V_per_m2": 9.4, "asymmetry": 0.79, "isotope": "17O", "quadrupole_coupling_size_MHz": 5.82, "highest_NQR_line_MHz": 1.59}, "O7": {"Vzz_1e21_V_per_m2": 9.85, "asymmetry": 0.65, "isotope": "17O", "quadrupole_coupling_size_MHz": 6.09, "highest_NQR_line_MHz": 1.71}, "O8": {"Vzz_1e21_V_per_m2": 10.2, "asymmetry": 0.25, "isotope": "17O", "quadrupole_coupling_size_MHz": 6.3, "highest_NQR_line_MHz": 1.87}, "O9": {"Vzz_1e21_V_per_m2": 10.1, "asymmetry": 0.15, "isotope": "17O", "quadrupole_coupling_size_MHz": 6.24, "highest_NQR_line_MHz": 1.86}, "O10": {"Vzz_1e21_V_per_m2": 9.44, "asymmetry": 0.77, "isotope": "17O", "quadrupole_coupling_size_MHz": 5.84, "highest_NQR_line_MHz": 1.6}, "O11": {"Vzz_1e21_V_per_m2": 9.44, "asymmetry": 0.79, "isotope": "17O", "quadrupole_coupling_size_MHz": 5.85, "highest_NQR_line_MHz": 1.6}, "O12": {"Vzz_1e21_V_per_m2": 10.1, "asymmetry": 0.24, "isotope": "17O", "quadrupole_coupling_size_MHz": 6.23, "highest_NQR_line_MHz": 1.85}, "O13": {"Vzz_1e21_V_per_m2": 10.1, "asymmetry": 0.27, "isotope": "17O", "quadrupole_coupling_size_MHz": 6.24, "highest_NQR_line_MHz": 1.84}, "O14": {"Vzz_1e21_V_per_m2": 9.37, "asymmetry": 0.78, "isotope": "17O", "quadrupole_coupling_size_MHz": 5.8, "highest_NQR_line_MHz": 1.59}, "O15": {"Vzz_1e21_V_per_m2": 9.41, "asymmetry": 0.77, "isotope": "17O", "quadrupole_coupling_size_MHz": 5.82, "highest_NQR_line_MHz": 1.6}, "O16": {"Vzz_1e21_V_per_m2": 9.68, "asymmetry": 0.12, "isotope": "17O", "quadrupole_coupling_size_MHz": 5.99, "highest_NQR_line_MHz": 1.79}, "O17": {"Vzz_1e21_V_per_m2": 10.1, "asymmetry": 0.25, "isotope": "17O", "quadrupole_coupling_size_MHz": 6.27, "highest_NQR_line_MHz": 1.86}, "O18": {"Vzz_1e21_V_per_m2": 9.89, "asymmetry": 0.64, "isotope": "17O", "quadrupole_coupling_size_MHz": 6.12, "highest_NQR_line_MHz": 1.72}, "O19": {"Vzz_1e21_V_per_m2": 9.42, "asymmetry": 0.79, "isotope": "17O", "quadrupole_coupling_size_MHz": 5.83, "highest_NQR_line_MHz": 1.6}, "O20": {"Vzz_1e21_V_per_m2": 9.79, "asymmetry": 0.07, "isotope": "17O", "quadrupole_coupling_size_MHz": 6.06, "highest_NQR_line_MHz": 1.82}, "O21": {"Vzz_1e21_V_per_m2": 9.95, "asymmetry": 0.25, "isotope": "17O", "quadrupole_coupling_size_MHz": 6.16, "highest_NQR_line_MHz": 1.83}, "O22": {"Vzz_1e21_V_per_m2": 9.86, "asymmetry": 0.65, "isotope": "17O", "quadrupole_coupling_size_MHz": 6.11, "highest_NQR_line_MHz": 1.71}, "O23": {"Vzz_1e21_V_per_m2": 9.64, "asymmetry": 0.58, "isotope": "17O", "quadrupole_coupling_size_MHz": 5.97, "highest_NQR_line_MHz": 1.69}, "O24": {"Vzz_1e21_V_per_m2": 10.1, "asymmetry": 0.14, "isotope": "17O", "quadrupole_coupling_size_MHz": 6.23, "highest_NQR_line_MHz": 1.86}}}, "ground_state": {"method": "r²SCAN+U", "program": "our DFT code", "energy_above_hull_meV_per_atom": 17, "magnetic_order": "antiferromagnetic", "kind_of_order_is_decided_in_this_method": false}, "notes_on_the_results": {"notes": ["By Löwdin's projections, V1's d orbitals hold 3.07 electrons, and dxy + dx²−y² − (dxz + dyz)/2 − dz² is −0.61, with z along the axis of Vzz; V2's d orbitals hold 3.08 electrons, and dxy + dx²−y² − (dxz + dyz)/2 − dz² is −0.61, with z along the axis of Vzz; V3's d orbitals hold 3.16 electrons, and dxy + dx²−y² − (dxz + dyz)/2 − dz² is −0.53, with z along the axis of Vzz. These counts move charge from anions to cations, so they compare only between sites with like neighbours, and to about 0.03 electron. A positive imbalance makes Vzz more positive, but uneven p orbitals, which aren't counted, often outweigh it.", "The gradient at Ni1 and Ni2 is less sure than the known error says. In our repeats of gradients over 0.3 × 10²¹ V/m² that passed our other checks, our DFT code's and VASP's sizes differed by over a quarter at 17 of 48 sites of Ni and 12 of 44 of Ir, against 4% of all others.", "Where the asymmetry is near 1, Vzz's sign and axis say little.", "The remaining notes are on the crystal's structure and ground state.", "The crystal's structure is within 0.1 Å of space group R3.", "The crystal's relaxation began in space group R3 with 36 atoms in the primitive cell, and didn't keep that symmetry.", "The magnetic order is undecided, since the lowest states are too close to rank with confidence.", "The electrons with a U may settle in several states, and this is the lowest that a search found in this cell."]}, "run_times": {"this_property": ["Our DFT code, r²SCAN+U single point with electric field gradients (72 atoms, 72 k-points, spin-polarised): 26 min on 16 vCPUs (AMD EPYC).", "Our DFT code, r²SCAN+U single point (72 atoms, 72 k-points, spin-polarised): 10 min on 32 vCPUs (AMD EPYC).", "Together these used 12 vCPU-hours."]}}